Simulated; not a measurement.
{"formula": "CsTl2ScCl6", "space_group": "R-3", "property": "relaxed structure and formation energy", "method": {"name": "r²SCAN+rVV10", "program": "our DFT code"}, "notes": ["A learned potential took the relaxation's first steps, and DFT finished it. No distortion of lower symmetry was looked for, except any that an order of spins or orbitals brings, so the crystal may be unstable against one.", "The values with spin–orbit coupling rest on a further run, with no atom moved. All the others leave it out. In our tests on six compounds, our DFT code and VASP differed by 0.01 eV per atom on average in the coupling's effect on the formation energy.", "The hull is built from a list of measured and predicted phases of these elements, in the same method. Most of those were relaxed by a learned potential and then loosely by DFT, which in a few left the potential's cell as it was.", "In our tests the cohesive energies of 22 transition metals missed by 0.4 eV per atom on average, and a compound carries its elements' errors in proportion.", "Without spin–orbit coupling, which lowers free atoms of Tl, Pb, Bi and Po, the cohesive energy is too high.", "The formation energy is relative to bcc Cs, hcp Tl, hcp Sc (ferromagnetic in r²SCAN+rVV10, unlike the real metal; the moments lower that metal by about 40 meV per Sc atom) and Cl₂ molecules.", "Our list of phases has no other structure of this formula, so none was compared.", "The gap of a halide in r²SCAN+rVV10 is typically 25 to 35% too narrow, by our tests.", "With spin–orbit coupling a gap in r²SCAN+rVV10 is usually too narrow, so it needn't be nearer the real one than the gap without."], "caution": "Some of these results are doubtful; see the notes after them.", "values": {"formation_energy_eV_per_atom": -1.965, "energy_above_hull_meV_per_atom": 59, "cohesive_energy_eV_per_atom": 3.72, "band_gap_eV": 4.02, "gap_is_direct": false, "least_direct_gap_eV": 4.11, "density_g_per_cm3": 4.07, "volume_Å3_per_atom": 32.58, "magnetic_order": "none", "formation_energy_with_spin_orbit_eV_per_atom": -1.929, "band_gap_with_spin_orbit_eV": 3.92, "least_direct_gap_with_spin_orbit_eV": 3.97, "dimensions_of_bonding": 3, "is_polar": false, "nearest_neighbours_Å": {"Sc–Cl": 2.49, "Tl–Cl": 3.16, "Cs–Cl": 3.35}, "neighbours": {"Cs": "6 Cl at 3.35 Å", "Tl": "6 Cl (3 at 3.16 and 3 at 3.24 Å)", "Sc": "6 Cl at 2.49 Å [ScCl₆ octahedron]", "Cl": "1 Sc at 2.49 Å, 2 Tl at 3.16 and 3.24 Å and 1 Cs at 3.35 Å"}, "shortest_distances_of_other_pairs_Å": {"Tl–Sc": 3.89}, "lowest_mixture_of_other_formulas": [{"formula": "Cs3Sc2Cl9", "space_group": "R-3c", "share_of_atoms": 0.467, "formation_energy_eV_per_atom": -2.547, "structure_is_from": "the Materials Project"}, {"formula": "Tl3ScCl6", "space_group": "P4_2/m", "share_of_atoms": 0.333, "formation_energy_eV_per_atom": -1.779, "structure_is_by_analogy": true}, {"formula": "TlCl", "space_group": "Pm-3m", "share_of_atoms": 0.2, "formation_energy_eV_per_atom": -1.214, "structure_is_from": "the Materials Project"}], "energy_above_that_mixture_meV_per_atom": 59}, "structure": {"cell": {"a": 8.195, "c": 16.807}, "sites": [["Cs", "3a", 0, 0, 0], ["Tl", "6c", 0, 0, 0.2685], ["Sc", "3b", 0, 0, 0.5], ["Cl", "18f", 0.0153, 0.2537, 0.5866]], "relaxed_in": "r²SCAN+rVV10", "before_relaxation": {"source": "a calculated one from the Alexandria database", "space_group": "R3", "cell": {"a": 7.859, "c": 20.121}, "sites": [["Cs", "3a", 0, 0, 0], ["Tl", "3a", 0, 0, 0.2055], ["Tl", "3a", 0, 0, 0.7179], ["Sc", "3a", 0, 0, 0.5128], ["Cl", "9b", 0.0792, 0.3879, 0.1119], ["Cl", "9b", 0.0815, 0.6707, 0.2579]]}}, "notes_on_the_results": {"notes": ["The crystal's relaxation moved far from the starting structure.", "The crystal's relaxation began in space group R3 with 10 atoms in the primitive cell, and ended within 0.03 Å of the higher symmetry of space group R-3.", "Through its 6 Cl, Tl shares a face with 1 Sc, edges with 3 Tl, and corners with 3 Sc. Through its 6 Cl, Sc shares faces with 2 Tl, and corners with 6 Tl. That count leaves out Cs.", "No moments survive from a start with parallel spins.", "The band gap is indirect, from the zone-boundary point k = (0, 0, 1.5) to Γ. The least direct gap lies at the zone-boundary point k = (0, 0, 1.5). Here k is in the reciprocal axes of the conventional cell."], "on_the_method": {"known_error": "On compounds with a large volume per atom in our tests, it missed measured formation enthalpies by 0.06 eV per atom and volumes by 1.7% on average. Its competing phases and elements may have used any of our builds. Put on one zero, their energies agreed within 0.13 meV per atom in nine of ten, but about one magnetic run in fifty ended in another state."}}, "run_times": {"relaxation_and_ground_state": ["The learned potential PET-MAD, first guess at the structure, which DFT may not use (10 atoms): 13 s on 4 vCPUs (AMD EPYC).", "Our DFT code, r²SCAN+rVV10 single point, 2 runs (10 atoms, 3×3×3 k-mesh): 12 s and 25 s (spin-polarised) on 4 vCPUs (Intel Xeon).", "Our DFT code, r²SCAN+rVV10 relaxation (10 atoms, 3×3×3 k-mesh, 11 steps): 50 s on 4 vCPUs (Intel Xeon).", "Our DFT code, r²SCAN+rVV10 relaxation, 2 runs (10 atoms, 2 steps): 5 s (50 k-points) and 7 s (5×5×5 k-mesh) on 16 vCPUs.", "Our DFT code, r²SCAN+rVV10 single point with band energies (10 atoms, 50 k-points, bands at 47 k-points): 7 s on 16 vCPUs (Intel Xeon).", "Our DFT code, r²SCAN+rVV10 single point with band energies (10 atoms, 50 k-points, bands at 14 k-points): 21 s on 4 vCPUs (Intel Xeon).", "Our DFT code, r²SCAN+rVV10+SOC single point with band energies, 2 runs (10 atoms, 3×3×3 k-mesh): 7 s (bands at 8 k-points) and 9 s (with a search for the band edges over many further k-points) on 16 vCPUs.", "Together these used 17 vCPU-minutes."]}}